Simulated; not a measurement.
{"formula": "Sc4Rh2Au", "space_group": "R-3m", "property": "Bader charges", "method": {"name": "r²SCAN, with Bader's analysis of the density", "program": "our DFT code", "known_error": "In our tests on over 100 crystals, our DFT code's and VASP's mean charges of an element differed by 0.01 e in the median, and by about 0.3 e at most, in perchlorates, where our DFT code's match a calculation with all the electrons."}, "notes": ["Sites are numbered by element in the order of the structure's list, and are given only where an element's atoms differ by 0.05 e or more.", "A Bader charge is not an oxidation state: in a salt it's usually smaller, and in an alloy it also counts how the atoms share the space.", "Our own script averages the atoms' charges, and gives any maximum of the density on a bond between two like atoms of a non-metal or metalloid to those atoms.", "Electrons between the atoms, as in an electride, count as an atom's unless the density has a maximum there.", "The values leave out spin–orbit coupling."], "structure": {"cell": {"a": 4.583, "c": 22.228}, "sites": [["Sc", "6c", 0, 0, 0.1296], ["Sc", "6c", 0, 0, 0.3814], ["Rh", "6c", 0, 0, 0.2523], ["Au", "3a", 0, 0, 0]], "relaxed_in": "r²SCAN", "starting_structure": "a calculated one from the Alexandria database"}, "values": {"mean_charges_e": {"Sc": 1.52, "Rh": -2.21, "Au": -1.69}, "charges_of_unlike_sites_e": {"Sc1": 1.49, "Sc2": 1.56}, "mean_basin_volumes_Å3": {"Sc": 11.8, "Rh": 31.1, "Au": 25.5}}, "ground_state": {"method": "r²SCAN", "program": "our DFT code", "energy_above_hull_meV_per_atom": 99, "magnetic_order": "none"}, "run_times": {"this_property": ["Our DFT code, r²SCAN single point with Bader charges (7 atoms, 864 k-points): 42 s on 4 vCPUs (Intel Xeon)."]}}